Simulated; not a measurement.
{"formula": "Ba2AuZn4Ga3", "space_group": "P-4m2", "property": "orbital make-up of the electronic states", "method": {"name": "r²SCAN, with Löwdin's projections of the states", "program": "our DFT code", "known_error": "In our tests on 61 crystals, our DFT code and VASP agreed within 0.05 eV on a centre and 1 point on a share nine times in ten, but another choice of orbitals often changes a share by 10 to 60% of itself, and typically moves a centre by 0.1 eV, or by 0.3 for an early metal's d and 0.7 for a metal's p."}, "notes": ["Our DFT code projects the states on free atoms' orbitals, made orthogonal by Löwdin's method, and our own script averages over energy, so counts and shares are approximate.", "A shell's centre is the mean energy of the middle 80% of its filled states, over all its element's atoms, and its marks are the means around their 10% and 90% points. Its count includes its share of the bonds, so a formally empty shell has one too.", "In our tests against measurement (in arXiv:1505.05245 and arXiv:2007.11150), r²SCAN put the d states of Zn and Cd 1.6 to 3.2 eV too high.", "Energies are from the Fermi level, and states are counted down to −12 eV, or −17 for Ba 5p, Zn 3d, Ga 4s and Ga 4p. A shell may have gaps between its marks, so its centre is a mean and needn't be a level. Weight in a distant band can pull a mark far out, and the centre too.", "Densities of states are of both spins, and are converged to about 5%, except beside narrow peaks and in dips. Those at the Fermi level are averaged over about 0.1 eV, so beside a steep edge they take in its tail.", "The rest of the states lies in shells that aren't named, such as most elements' outer s, or in no orbital, as between the atoms. Most metals' empty p shells aren't projected on, so their neighbours' counts and shares take in part of that weight.", "The empty d shell of Ba is projected on for the shares, and not for the counts.", "The d shell of Ba is wide enough to take in part of the neighbours' states, so its weight at the Fermi level can be too high.", "These states are calculated without spin–orbit coupling, which would split Au 5d and Ba 5p."], "structure": {"cell": {"a": 4.578, "c": 10.559}, "sites": [["Ba", "2g", 0, 0.5, 0.2503], ["Au", "1a", 0, 0, 0], ["Zn", "1c", 0.5, 0.5, 0.5], ["Zn", "1d", 0, 0, 0.5], ["Zn", "2g", 0, 0.5, 0.8756], ["Ga", "1b", 0.5, 0.5, 0], ["Ga", "2g", 0, 0.5, 0.6256]], "relaxed_in": "r²SCAN", "starting_structure": "a calculated one from the Alexandria database"}, "values": {"filled_shells": {"Ba 5p": {"electrons_per_atom": 6.0, "centre_eV": -13.43, "lower_mark_eV": -13.6, "upper_mark_eV": -12.6}, "Au 5d": {"electrons_per_atom": 9.8, "centre_eV": -4.73, "lower_mark_eV": -6.0, "upper_mark_eV": -3.6}, "Zn 3d": {"electrons_per_atom": 10.0, "centre_eV": -7.33, "lower_mark_eV": -7.6, "upper_mark_eV": -7.0}, "Ga 4s": {"electrons_per_atom": 1.6, "centre_eV": -5.98, "lower_mark_eV": -8.2, "upper_mark_eV": -2.2}, "Ga 4p": {"electrons_per_atom": 3.2, "centre_eV": -2.07, "lower_mark_eV": -6.6, "upper_mark_eV": -0.3}}, "states_at_the_fermi_level_per_eV_per_atom": 0.39, "mean_states_per_eV_per_atom_in_ranges_from_the_fermi_level": {"−1.5 to 0 eV": 0.48, "−0.3 to 0 eV": 0.49, "0 to 0.3 eV": 0.37, "0 to 1.5 eV": 0.36}, "shares_at_the_fermi_level_percent": {"Ga 4p": 47, "Ba 5d": 30, "Ga 4s": 3, "Au 5d": 2, "Zn 3d": 1, "the rest": 18}, "states_at_the_fermi_level_per_eV_per_atom_of_its_element": {"Ba 5d": 0.58, "Au 5d": 0.064, "Zn 3d": 0.012, "Ga 4s": 0.037, "Ga 4p": 0.61}}, "ground_state": {"method": "r²SCAN", "program": "our DFT code", "energy_above_hull_meV_per_atom": 57, "magnetic_order": "none"}, "notes_on_the_results": {"notes": ["Within 1.5 eV of the Fermi level the density of states, per eV and atom and averaged over about 0.1 eV, is highest (0.64) at −0.65 eV. It stays above half of that from −1.53 to +0.93 eV, which reaches beyond those 1.5 eV. Within 1.5 eV of the Fermi level it is lowest (0.21) at +1.35 eV."]}, "run_times": {"this_property": ["Our DFT code, r²SCAN single point with density of states, 2 runs (10 atoms, 256 k-points, 1,372-point k-mesh for the density of states): 34 to 38 s each on 16 vCPUs (AMD EPYC).", "Of these, the runs added for the analysis of the shells (methods run: r²SCAN) used 10 vCPU-minutes.", "Of these, the runs added for the analysis of the Fermi level (methods run: r²SCAN) used 9.1 vCPU-minutes.", "A calculation may also rest on runs that weren't added for it."]}}